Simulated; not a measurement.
{"formula": "CuGeAs2", "space_group": "I-42d", "property": "electric field gradients and quadrupole couplings", "method": {"name": "r²SCAN", "program": "dft", "known_error": "In our tests on 74 crystals, 83 quadrupole couplings of various elements lay typically 10% from the measured ones, and within 25% four times in five, though small ones can be far off."}, "notes": ["The gradients are for atoms at rest. Vzz is the tensor's principal value of largest size. A coupling is the size of eQVzz/h, for the isotope's tabulated quadrupole moment Q (Stone, IAEA, INDC(NDS)-0833, 2021)."], "caution": "Some of these results are doubtful; see the notes after them.", "values": {"sites": {"Cu": {"Vzz_1e21_V_per_m2": 0.62, "asymmetry": 0.0, "Vzz_axis": "along c", "isotope": "63Cu", "quadrupole_coupling_size_MHz": 3.28, "highest_NQR_line_MHz": 1.64}, "Ge": {"Vzz_1e21_V_per_m2": 0.3, "asymmetry": 0.0, "isotope": "73Ge", "quadrupole_coupling_size_MHz": 1.44, "highest_NQR_line_MHz": 0.241}, "As": {"Vzz_1e21_V_per_m2": -13.4, "asymmetry": 0.83, "isotope": "75As", "quadrupole_coupling_size_MHz": 101, "highest_NQR_line_MHz": 56.0}}}, "structure": {"cell": {"a": 5.577, "c": 10.932}, "sites": [["Cu", "4a", 0, 0, 0], ["Ge", "4b", 0, 0, 0.5], ["As", "8d", 0.234, 0.25, 0.125]], "relaxed_in": "r²SCAN", "starting_structure": "a calculated one from the Alexandria database"}, "ground_state": {"method": "r²SCAN", "program": "dft", "energy_above_hull_meV_per_atom": 33, "magnetic_order": "none"}, "notes_on_the_results": {"notes": ["By Löwdin's projections, Cu's d orbitals hold 9.66 electrons, and dxy + dx²−y² − (dxz + dyz)/2 − dz² is −0.01, with z along the axis of Vzz. These counts move charge from anions to cations, so they compare only between sites with like neighbours, and to about 0.03 electron. A positive imbalance makes Vzz more positive, but uneven p orbitals, which aren't counted, often outweigh it.", "At Ge and As, a coarser mesh of k-points may change the gradient by up to a quarter, or by 0.04 × 10²¹ V/m² where it is small.", "Where the asymmetry is near 1, Vzz's sign and axis say little."]}, "run_times": {"this_property": ["r²SCAN single point with electric field gradients (8 atoms, 15×15×15 k-mesh): 21 s on 16 vCPUs (AMD EPYC).", "r²SCAN single point with electric field gradients (8 atoms, 1,024 k-points): 38 s on 4 vCPUs (AMD EPYC).", "r²SCAN single point (8 atoms, 600 k-points): 34 s on 4 vCPUs (AMD EPYC).", "Together these used 10 vCPU-minutes."]}}